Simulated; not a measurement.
{"series": "Core levels after adsorption of Br on bare silicides and aluminides", "what_changes": "the compound", "about": "These values are gathered from the members' own records, and the series may have further members that aren't given here. A pair of members is compared in the methods that have both. The methods disagree on it if two put it in opposite orders, each by more than any stated margin, and it's otherwise too close to tell if one is within that margin. Signs are counted likewise. A percentage is null where the mean size is within the margin. Agreement between methods doesn't show that they're right.", "quantities": [{"quantity": "Br 3d5/2 binding energy from the Fermi level, in eV", "methods_and_checks": ["Plane-wave PAW DFT in VASP 6.6.1, as the difference of total energies with and without a core hole, corrected on a surface for the hole's periodic images. Each functional takes the same structure, which r²SCAN+rVV10 in our DFT code relaxed, mostly from a learned potential's proposal. Each element's binding energies are tied to one measured line, so the functionals' agreement on their size shows little, and it's their changes between members that test them. The runs have a frozen core, and on our test molecules r²SCAN's 2p shifts of Al, Si, P and S were on average 6 to 7% larger than all-electron PySCF's, by up to 0.6 eV, and some metals' were off by as large a share or more. A small shift whose initial- and final-state parts nearly cancel can be off by a larger one. A member with unlike atoms of an element gives the sort that its note names. Unless the quantity names an element, that atom can be of another element from one member to the next, as the one that binds comes first. Outside metals each face has its own zero, its vacuum level, so a change of binding energy between faces includes that of their potentials, and spectra wouldn't show it as it stands. Members can differ in their site and coverage, and their own records have the known errors."], "members": [{"member": "bare C54-TiSi₂(001)", "note": "3d5/2 of Br, bonded to 2 Ti of the surface; its own record has a doubt; its sort is unchecked against measurements", "r²SCAN": 69.1, "RPBE": 69.16, "PBEsol": 69.16}, {"member": "bare CoSi₂(111), ending in a Si–Co–Si trilayer", "note": "3d5/2 of Br, bonded to Si and Co of the surface; its sort is unchecked against measurements", "r²SCAN": 68.97, "RPBE": 69.05, "PBEsol": 69.07}, {"member": "bare NiSi(010), in the setting Pnma, whose b is the shortest axis", "note": "3d5/2 of Br, bonded to Si of the surface; its sort is unchecked against measurements", "r²SCAN": 68.84, "RPBE": 68.89, "PBEsol": 68.87}, {"member": "bare NiAl(110)", "note": "3d5/2 of Br, bonded to Al and 2 Ni of the surface; its sort is unchecked against measurements", "r²SCAN": 69.22, "RPBE": 69.3, "PBEsol": 69.29}, {"member": "bare RuAl(110)", "note": "3d5/2 of Br, bonded to 2 Ru of the surface; its sort is unchecked against measurements", "r²SCAN": 68.87, "RPBE": 68.97, "PBEsol": 68.98}], "agreement": {"margin": 0.1, "all methods": {"on_each_member's_sign": {"agree": 5, "disagree": 0}, "on_each_pair's_order": {"agree": 7, "disagree": 0, "too_close_to_tell": 3}}, "RPBE against r²SCAN": {"on_each_member's_sign": {"agree": 5, "disagree": 0}, "on_each_pair's_order": {"agree": 8, "disagree": 0, "too_close_to_tell": 2}, "mean_difference": 0.074, "mean_absolute_difference_as_percent_of_the_mean_size": 0.1, "mean_absolute_difference_in_changes_between_members_as_percent_of_their_mean_size": 12.1}, "PBEsol against r²SCAN": {"on_each_member's_sign": {"agree": 5, "disagree": 0}, "on_each_pair's_order": {"agree": 7, "disagree": 0, "too_close_to_tell": 3}, "mean_difference": 0.074, "mean_absolute_difference_as_percent_of_the_mean_size": 0.1, "mean_absolute_difference_in_changes_between_members_as_percent_of_their_mean_size": 20.2}}}, {"quantity": "shift from the substrate's own line, of a surface atom that the species has changed, in eV", "methods_and_checks": ["Plane-wave PAW DFT in VASP 6.6.1, as the difference of total energies with and without a core hole, corrected on a surface for the hole's periodic images. Each functional takes the same structure, which r²SCAN+rVV10 in our DFT code relaxed, mostly from a learned potential's proposal. Each element's binding energies are tied to one measured line, so the functionals' agreement on their size shows little, and it's their changes between members that test them. The runs have a frozen core, and on our test molecules r²SCAN's 2p shifts of Al, Si, P and S were on average 6 to 7% larger than all-electron PySCF's, by up to 0.6 eV, and some metals' were off by as large a share or more. A small shift whose initial- and final-state parts nearly cancel can be off by a larger one. A member with unlike atoms of an element gives the sort that its note names. Unless the quantity names an element, that atom can be of another element from one member to the next, as the one that binds comes first. Outside metals each face has its own zero, its vacuum level, so a change of binding energy between faces includes that of their potentials, and spectra wouldn't show it as it stands. Members can differ in their site and coverage, and their own records have the known errors."], "members": [{"member": "bare C54-TiSi₂(001)", "note": "2p3/2 of surface Ti bonded to 5 Si, and to Br of the species; its own record has a doubt; its sort is unchecked against measurements", "r²SCAN": 0.83, "RPBE": 0.76, "PBEsol": 0.76}, {"member": "bare CoSi₂(111), ending in a Si–Co–Si trilayer", "note": "2p3/2 of surface Co bonded to 7 Si, and to Br of the species; its sort is unchecked against measurements", "r²SCAN": -0.32, "RPBE": -0.33, "PBEsol": -0.3}, {"member": "bare NiSi(010), in the setting Pnma, whose b is the shortest axis", "note": "2p3/2 of surface Si bonded to 4 Ni and Si, and to Br of the species; its sort is unchecked against measurements", "r²SCAN": 0.21, "RPBE": 0.16, "PBEsol": 0.19}, {"member": "bare NiAl(110)", "note": "2p3/2 of surface Ni bonded to 6 Al and 4 Ni, and to Br of the species; its sort is unchecked against measurements", "r²SCAN": -0.39, "RPBE": -0.38, "PBEsol": -0.38}, {"member": "bare RuAl(110)", "note": "3d5/2 of surface Ru bonded to 6 Al and 4 Ru, and to Br of the species; its sort is unchecked against measurements", "r²SCAN": 0.07, "RPBE": 0.05, "PBEsol": 0.07}], "agreement": {"margin": 0.1, "all methods": {"on_each_member's_sign": {"agree": 4, "disagree": 0, "too_close_to_tell": 1}, "on_each_pair's_order": {"agree": 9, "disagree": 0, "too_close_to_tell": 1}}, "RPBE against r²SCAN": {"on_each_member's_sign": {"agree": 4, "disagree": 0, "too_close_to_tell": 1}, "on_each_pair's_order": {"agree": 9, "disagree": 0, "too_close_to_tell": 1}, "mean_difference": -0.028, "mean_absolute_difference_as_percent_of_the_mean_size": 8.8, "mean_absolute_difference_in_changes_between_members_as_percent_of_their_mean_size": 6.7}, "PBEsol against r²SCAN": {"on_each_member's_sign": {"agree": 4, "disagree": 0, "too_close_to_tell": 1}, "on_each_pair's_order": {"agree": 9, "disagree": 0, "too_close_to_tell": 1}, "mean_difference": -0.012, "mean_absolute_difference_as_percent_of_the_mean_size": 6.6, "mean_absolute_difference_in_changes_between_members_as_percent_of_their_mean_size": 7.1}}}]}